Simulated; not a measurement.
{"formula": "MoO3", "space_group": "P6_3/m", "property": "point defect", "of": {"defect": "Sb on Mo's site"}, "method": {"name": "HSE06 supercell at one k-point, with the atoms held where r²SCAN left them after a search in PBEsol, and corrected for its size", "program": "VASP 6.6.1, with our DFT code for the band gap and the permittivities, and pydefect 0.10.1 for the correction"}, "notes": ["Charges from +3 to −1 were calculated, in a supercell of 72 atoms whose images lie 10.7 Å apart. There, at one mean-value k-point, away from Γ, VASP relaxed 15 defect structures with PBEsol, and then, with r²SCAN, the best at each charge that the defect held. A relaxation stops, often at its first step in the second functional, once it is predicted to gain under 4 meV more in the first or 8 meV in the second, and that gain is counted. One that runs out of steps may have up to 50 meV left. The size correction (after Kumagai and Oba) uses a static permittivity of 7.7 to 15.1 by axis.", "The remaining notes are on the crystal's structure and ground state.", "In a wide-gap oxide of Ti, V, Nb, Ta, Mo or W, the gap in r²SCAN is typically 0 to 15% below the measured edge of absorption, by our tests."], "caution": "Some of these results are doubtful; see the notes after them.", "structure": {"cell": {"a": 10.745, "c": 3.692}, "sites": [["Mo", "6h", 0.1086, 0.461, 0.25], ["O", "6h", 0.0141, 0.2818, 0.25], ["O", "6h", 0.2153, 0.7155, 0.25], ["O", "6h", 0.5013, 0.422, 0.25]], "relaxed_in": "r²SCAN", "starting_structure": "a calculated one from the Open Quantum Materials Database"}, "values": {"stable_charges": null, "transition_levels": null}, "ground_state": {"method": "r²SCAN", "program": "our DFT code", "energy_above_hull_meV_per_atom": 45, "magnetic_order": "none"}, "notes_on_the_results": {"notes": ["VASP then ran HSE06 on five of the defect's structures and on the perfect cell, with the atoms held. Those are the states that were stable in r²SCAN or might become so, and the hybrid hasn't tested any other charge. The valence-band top is the perfect cell's highest level, moved by r²SCAN's step from its k-point to the true top, and the gap of 4.3 eV is HSE06's by our DFT code.", "Its levels in HSE06 aren't settled, since not every run finished soundly.", "Counting from the valence-band top, the study from r²SCAN's energies, in the same gap, has (+2/+1) at 1.22 eV; (+1/0) at 1.51 eV; (0/−1) at 2.68 eV.", "These further numbers aren't settled. By HSE06's own states, at +2, +1, 0 and −1, (+2/+1) lies 1.33 eV above the valence-band top, (+1/0) lies 1.67 eV above the valence-band top and (0/−1) lies 1.46 eV below the conduction-band bottom.", "The remaining notes are on the crystal's structure and ground state.", "The crystal lies 45 meV per atom above another structure of this formula, one from the Materials Project in space group P2_1/c.", "Another structure of this formula, a measured one (COD 9014987) in space group Pnma, lies 17 meV per atom below the crystal."], "on_the_method": {"known_error": "Only two deep acceptors' levels were checked, which were 0.06 and 0.13 eV deeper than measured."}}, "run_times": {"this_property": ["Our DFT code, r²SCAN single point (24 atoms, 54 k-points): 16 s on 4 vCPUs (Intel Xeon).", "Our DFT code, HSE06 single point with band energies, 2 runs (24 atoms, 20 k-points): 56 s (bands at 1 k-point) and 1.8 min (bands at 2 k-points) on 16 vCPUs (Intel Xeon).", "Our DFT code, r²SCAN single point with band energies (24 atoms, 72 k-points, bands at 4 k-points): 12 s on 4 vCPUs (Intel Xeon).", "Our DFT code, r²SCAN DFPT Γ-point phonons, permittivity and Born charges with their ground state (24 atoms, 54 k-points, further k-points of its own for the field's response): 58 s on 16 vCPUs (AMD EPYC).", "pydefect, finite-size charge corrections, 19 runs: 2 to 4 s each on 4 vCPUs (Intel Xeon), summing to 46 s.", "Its runs, timed or not, include those on the perfect crystal, and the semilocal search for the defect's structures."]}}